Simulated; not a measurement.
{"formula": "CaHfNi2Al4", "space_group": "Amm2", "property": "optical response and colour of a metal", "method": {"name": "r²SCAN", "program": "dft", "known_error": "In our tests on 21 metals, its reflectance near 633 nm missed the measured one by 4 percentage points in the median, but by 19 to 28 in copper, TiN and AuAl₂, and in an earlier test by 38 in VN."}, "notes": ["The spectrum is that of independent particles, without local fields or spin–orbit coupling. The free electrons' damping isn't calculated, but taken as 0.1 eV. The transitions between bands are smeared by 0.1 eV, and their lifetimes, which would smooth peaks and dips, are left out.", "A reflectance is a flat surface's at normal incidence, and the colour is that of its mirror reflection in daylight. They and ε are means over polarisations. The film is free-standing and has that mean ε, and the sunlight is AM1.5G. The sphere is far smaller than the wavelength, and a value for a range is a mean over photon energy.", "The lowest plasmon is taken as the first energy at which ε₁ rises through zero with an ε₂ under 2, or under 5 if that zero is sharp. The strongest peak of energy loss can lie far higher. Over 8 eV ε₁ often grazes zero, so the plasmon can be many eV wide, and another zero could have counted. Its energy hasn't been tested against measurement."], "structure": {"cell": {"a": 6.771, "b": 3.996, "c": 9.761}, "sites": [["Ca", "2a", 0, 0, 0], ["Hf", "2b", 0.5, 0, 0.1267], ["Ni", "2a", 0, 0, 0.2769], ["Ni", "2b", 0.5, 0, 0.8521], ["Al", "4c", 0.2037, 0, 0.715], ["Al", "4c", 0.3085, 0, 0.4104]], "relaxed_in": "r²SCAN", "starting_structure": "a calculated one from the Open Quantum Materials Database"}, "values": {"unscreened_plasma_energy_of_free_electrons_eV": 3.57, "least_unscreened_plasma_energy_over_polarisations_eV": 2.52, "polarisation_of_plasmon_and_onset": "along b", "lowest_plasmon_eV": 15.26, "interband_onset_eV": null, "reflectance_percent": {"450 nm": 52, "550 nm": 55, "633 nm": 54, "650 nm": 53}, "permittivity_at_633_nm": {"ε1": 2.0, "ε2": 22}, "interband_ε2": {"0.5 eV": 57, "0.75 eV": 32, "1 eV": 24, "1.25 eV": 34, "1.5 eV": 25, "2 eV": 22, "3 eV": 13, "5 eV": 8.9}, "colour_CIELAB": {"L*": 79, "a*": -2, "b*": 2, "C*": 3}, "sunlight_absorbed_by_an_opaque_piece_percent": 43, "daylight_through_a_10_nm_film_percent": 21, "width_of_hyperbolic_range_eV": 0.0, "absorption_of_a_small_sphere_in_water_um2_per_um3": {"400 to 700 nm": 16, "700 to 1350 nm": 5.2}, "mean_interband_ε2_from_800_to_2500_nm": 32}, "ground_state": {"method": "r²SCAN", "program": "dft", "energy_above_hull_meV_per_atom": 61, "magnetic_order": "none"}, "notes_on_the_results": {"notes": ["The free electrons' plasma energy is 3.57 eV (2.5 along a, 4.6 along b and 3.2 along c). The plasmon is given for light polarised along b, where the crystal conducts best. That polarisation's ε₁ first rises through zero at 1.84 eV, but with an ε₂ of 19 that is too damped to count as a plasmon. The lowest zero that is sharp, or has little loss, is the plasmon at 15.26 eV.", "Up to 8 eV, the mean ε₂ of the transitions between bands has a local peak of 34 at 1.3 eV. For light polarised along b, the ε₂ of the transitions between bands is already over 1 at 0.3 eV, the lowest energy that is looked at, so no onset is given. A clear window, in which it stays under 1 just above the plasmon, is looked for only where the plasmon lies under 5 eV.", "At 633 nm, depending on the polarisation, it reflects 51% along a, 54% along b and 57% along c, a contrast of 6 points.", "The absorption of a small sphere of it in water has no strong, clear peak between 0.5 and 5 eV, but rises to 59 μm² per μm³ by 5 eV. The sphere's plasmon needs ε₁ near −3.5 and a small ε₂.", "From 3.63 eV to 4.68 eV, ε₁ is negative for one polarisation and positive for another, and that is the widest of several such stretches. But to count as hyperbolic it has to be larger in size than ε₂ in both, and no such range is 0.05 eV wide. Within that stretch it comes nearest at 4.36 eV, where ε is −1.6 + 6.8i along a, 2.2 + 9.0i along b and −1.4 + 8.8i along c."]}, "run_times": {"this_property": ["r²SCAN single point with independent-particle optics (8 atoms, 540 k-points, 270-point k-mesh for the optics, 103 bands, k·p interpolation between the k-points): 93 s on 4 vCPUs (AMD EPYC)."]}}